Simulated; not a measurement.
{"subject": "Segregation of Cu in place of Ni to the Σ5 (310)[001] symmetric tilt boundary of NiAl (CsCl type)", "series": ["Guests in place of Ni at the Σ5 (310)[001] symmetric tilt boundary of NiAl (CsCl type), in which the guest changes", "Cu in place of Ni at the grain boundaries of NiAl (CsCl type), in which the boundary changes"], "method": "Plane-wave PAW r²SCAN, at a cutoff of 480 eV, with no spin–orbit coupling, zero-point energy or entropy. The periodic cell has 168 sites and one guest for every 0.78 nm² of the boundary, 8.6 Å from its images. Its size is fixed, and its second boundary, whose atoms are held, is 13.1 Å away. The learned potential PET-MAD proposed forms at the boundary from 33 starts. r²SCAN relaxed 4 of those forms, mostly the likeliest to be lowest. The perfect crystal, in a cell of 128 sites, was searched likewise. Throughout, the perfect crystal included, the guest replaces one Ni atom. It may prefer another sort of site, which isn't compared here. A guest beside a vacancy wasn't tried, and a large one may lie lower there. Relaxations ran to 0.015 eV/Å, looser than the program's default, on 5 k-points with a Gaussian smearing of 0.25 eV. Each energy is a single point on 28 k-points, at a smearing of 0.15 eV, with a search for lower electronic states, extrapolated to no smearing. In those the program solves a few k-points and interpolates to the rest, which isn't its default, and the search's trials take a coarser mesh. The other cells' meshes are about as dense. The other methods are such single points on r²SCAN's lowest structures, scaled to their own volume of NiAl: PBEsol (360 eV, lengths × 0.9993) and RPBE (360 eV, lengths × 1.0186). Neighbours are an element's atoms up to 1.25 times as far as its nearest. A Bader charge is left out where the program warned that the basins are ill-defined. A segregation energy is a form's energy less that of the guest's lowest form in the perfect crystal, so a negative one means that the boundary binds it. Whether the guest would dissolve or precipitate isn't tested.", "known_errors": "In our tests on 6 cases in conducting compounds, twice the area moved the lowest segregation energy by 0.03 eV on average (3% of the mean size, and at most 0.05 eV), and the change in the work of separation by 0.02 eV on average (2% of the mean size, and at most 0.03 eV). Harder searches on other potentials found a form over 0.05 eV lower, in the bulk or at the boundary, in 1 of 20 random cases, and on the faces in 1 of 20. The wider cells were of NiAl, RuAl and TiN, the searches were in those, ZrN and TaN, and neither had a silicide or an antisite.", "lab_check": "Too few measurements could be compared to pass or fail our segregation energies in conducting compounds. Against the only one, a loosely measured free energy in NiAl, r²SCAN bound the guest too strongly, by 438% of the measured size.", "clean_boundary": {"method": "r²SCAN", "crystal": "CsCl type", "sigma": 5, "disorientation_deg": 36.87, "energy_J_m2": 1.22, "excess_volume_A": 0.39, "work_of_separation_J_m2": 3.52, "roomiest_hole_radius_A": 2.18, "roomiest_hole_radius_in_the_bulk_A": 1.6, "repeat_in_coincidence_cells": 1, "found_by": "A search of 664 trials on interatomic potentials, ranked by the learned PET-MAD, varied the grains' slide, the boundary's number of atoms and its repeat, at the crystal's composition. r²SCAN relaxed the lowest candidates, and this is the lowest of those that ended soundly, or the simplest that ties with it."}, "in_the_perfect_crystal": [{"form": "in place of Ni", "r²SCAN": {"site_without_the_guest": {"neighbours": "8 Al at a mean 2.48 Å and 6 Ni at a mean 2.86 Å", "Voronoi_volume_A3": 11.7}, "guest_to_neighbours_A": {"Al": [2.51, 2.51, 2.51, 2.51, 2.51, 2.51, 2.51, 2.51], "Ni": [2.87, 2.87, 2.87, 2.87, 2.87, 2.87]}, "guest_Voronoi_volume_A3": 12.1, "largest_move_of_the_host_A": 0.03, "guest_Bader_charge_e": -1.46}}], "at_the_boundary": [{"form": "in place of Ni, 1.2 Å from the plane", "such_places_per_nm2": 7.71, "r²SCAN": {"site_without_the_guest": {"neighbours": "5 Ni at a mean 2.71 Å and 6 Al at a mean 2.48 Å", "Voronoi_volume_A3": 12.6}, "guest_to_neighbours_A": {"Ni": [2.35, 2.74, 2.78, 2.85, 2.85], "Al": [2.48, 2.48, 2.5, 2.5, 2.63, 2.63]}, "guest_Voronoi_volume_A3": 13.1, "largest_move_of_the_host_A": 0.07, "segregation_energy_eV": -0.26}}, {"form": "in place of Ni, on the plane (the roomiest site)", "such_places_per_nm2": 3.86, "r²SCAN": {"site_without_the_guest": {"neighbours": "8 Al at a mean 2.55 Å and 6 Ni at a mean 3.01 Å", "Voronoi_volume_A3": 13.4}, "guest_to_neighbours_A": {"Al": [2.57, 2.57, 2.57, 2.57, 2.67, 2.67, 2.67, 2.67], "Ni": [2.84, 2.85, 2.96, 2.96, 3.11, 3.11]}, "guest_Voronoi_volume_A3": 13.9, "largest_move_of_the_host_A": 0.08, "segregation_energy_eV": -0.13}}, {"form": "in place of Ni, 2.0 Å from the plane", "such_places_per_nm2": 7.71, "r²SCAN": {"site_without_the_guest": {"neighbours": "8 Al at a mean 2.51 Å and 5 Ni at a mean 2.86 Å", "Voronoi_volume_A3": 12.3}, "guest_to_neighbours_A": {"Al": [2.48, 2.49, 2.51, 2.51, 2.58, 2.59, 2.62, 2.62], "Ni": [2.7, 2.85, 2.86, 2.87, 3.02]}, "guest_Voronoi_volume_A3": 12.8, "largest_move_of_the_host_A": 0.06, "segregation_energy_eV": -0.09}}, {"form": "in place of Ni, 3.0 Å from the plane (the tightest site)", "such_places_per_nm2": 7.71, "r²SCAN": {"site_without_the_guest": {"neighbours": "8 Al at a mean 2.47 Å and 6 Ni at a mean 2.89 Å", "Voronoi_volume_A3": 11.7}, "guest_to_neighbours_A": {"Al": [2.46, 2.46, 2.46, 2.46, 2.55, 2.55, 2.56, 2.56], "Ni": [2.72, 2.86, 2.86, 2.86, 3.02, 3.08]}, "guest_Voronoi_volume_A3": 12.1, "largest_move_of_the_host_A": 0.05, "segregation_energy_eV": 0.02}}], "lowest_form": {"segregation_energy_eV": {"r²SCAN": -0.26, "PBEsol": -0.26, "RPBE": -0.25}, "agreement": "The methods agree on the sign. In r²SCAN, PBEsol and RPBE the boundary binds the guest. They span 0.01 eV, or 4% of the largest."}, "cohesion": {"method": "The cell is parted at the weakest cut that was found for the clean boundary (others may be as weak) by 13 Å of vacuum, with a dipole correction, and relaxed. The change in the work of separation is the guest's energy on the faces less that in its lowest form at the boundary (Rice and Wang's measure), so a positive one strengthens it and a negative one embrittles it. This is ideal brittle parting, with no plasticity, and it matters only as far as the guest gathers there. r²SCAN relaxed 3 of the potential's forms on the faces.", "lab_check": "Too few measurements could be compared to pass or fail our changes to cohesion in conducting compounds. r²SCAN had the right sign for 0 of 2 guests that mechanical tests find to strengthen NiAl's boundaries, or for 2 of 2 with the guest left where the cut finds it. No other compound was checked.", "doubts": ["Some of these results are doubtful; see the notes after them."], "with_the_guest_in_its_lowest_form_on_or_just_under_either_face": {"form": "in place of Ni, in the outermost plane of a face that ends in Al and Ni", "r²SCAN": {"site_without_the_guest": {"neighbours": "4 Al at a mean 2.39 Å and 4 Ni at a mean 2.79 Å"}, "guest_to_neighbours_A": {"Al": [2.45, 2.45, 2.52, 2.52], "Ni": [2.65, 2.85, 2.85, 2.97]}, "largest_move_of_the_host_A": 0.03, "guest_Bader_charge_e": -0.79, "change_in_work_function_eV": -0.01, "segregation_energy_eV": -0.76}, "change_in_work_of_separation_eV_per_guest": {"r²SCAN": -0.5, "PBEsol": -0.5, "RPBE": -0.47}, "at_this_coverage": {"r²SCAN": {"J_m2": -0.1, "percent_of_the_clean_work": -2.9}}, "agreement": "The methods agree on the sign. In r²SCAN, PBEsol and RPBE it lowers the work of separation of the boundary. They span 0.03 eV, or 6% of the largest."}, "with_the_guest_left_where_that_cut_finds_it": {"form": "in place of Ni, in the outermost plane of a face that ends in Ni", "r²SCAN": {"site_without_the_guest": {"neighbours": "4 Al at a mean 2.38 Å and 3 Ni at a mean 2.83 Å"}, "guest_to_neighbours_A": {"Al": [2.46, 2.46, 2.46, 2.47], "Ni": [2.86, 2.87, 2.94]}, "largest_move_of_the_host_A": 0.04, "guest_Bader_charge_e": -0.97, "change_in_work_function_eV": 0.06, "segregation_energy_eV": -0.73}, "change_in_work_of_separation_eV_per_guest": {"r²SCAN": -0.47, "PBEsol": -0.49, "RPBE": -0.47}, "at_this_coverage": {"r²SCAN": {"J_m2": -0.1, "percent_of_the_clean_work": -2.7}}, "agreement": "The methods agree on the sign. In r²SCAN, PBEsol and RPBE it lowers the work of this parting, which isn't the easiest. They span 0.02 eV, or 4% of the largest."}, "notes_on_the_results": {"doubts": ["In r²SCAN, on the faces, the cell without the guest is magnetic, which may be an artefact."]}}, "structure": {"about": "The lowest form at the boundary, relaxed in r²SCAN, in Å, from the guest outwards. The boundary is normal to z.", "cell": [[8.591, 0.0, 0.0], [0.0, 9.056, 0.0], [0.0, 0.0, 26.144]], "atoms": "Cu 0.00 0.00 0.00; Ni 0.00 0.06 2.35; Al -1.45 0.88 -1.80; Al 1.45 0.88 -1.80; Al 1.46 -1.89 -0.74; Al -1.46 -1.89 -0.74; Al -1.44 1.86 1.17; Al 1.45 1.86 1.17; Ni 0.00 -0.96 -2.57; Ni 0.00 2.64 -0.88; Ni 2.84 0.01 -0.04; Ni -2.85 0.01 -0.04; Ni 0.00 -2.85 1.12; Ni -2.86 0.04 2.33; Ni 2.86 0.04 2.33; Al -1.43 -1.83 2.99; Al 1.43 -1.83 2.99; Ni -2.86 2.63 -0.86; Ni 2.87 -0.96 -2.60; Ni 2.86 2.63 -0.86; Ni -2.87 -0.96 -2.60; Ni 0.00 1.77 -3.59; Ni 0.00 -3.62 -1.82; Ni 0.00 2.66 3.16; Ni -2.86 -2.84 1.14; Ni 2.86 -2.84 1.14; Al -1.44 0.89 4.07; Al 1.44 0.89 4.07; Al 1.43 -0.06 -4.45; Al -1.43 -0.06 -4.45; Al -1.43 4.49 -0.13; Al 1.44 4.49 -0.13; Al 1.43 3.59 -2.72; Al -1.43 3.59 -2.72; Al 4.30 0.87 -1.77; Al 4.30 -1.85 -0.72; Al 1.43 -2.73 -3.60; Al -1.43 -2.73 -3.60; Al -4.29 1.82 1.15; Ni 2.87 1.78 -3.60; Ni -2.87 1.78 -3.60; Ni 0.00 -0.95 4.88; Ni -2.87 -3.63 -1.84; Ni 2.88 -3.63 -1.84; Ni -2.87 2.66 3.16; Ni 2.87 2.66 3.16; Al -1.43 4.52 2.42; Al 1.44 4.52 2.42; Ni 0.00 -3.60 4.11; Al -4.29 -1.83 2.99; Ni 0.00 -1.85 -5.41; Ni -2.86 -0.95 4.88; Ni 2.86 -0.95 4.88; Al -4.29 0.89 4.06; Ni 0.00 1.79 5.87; Ni -2.86 -3.59 4.11; Ni 2.87 -3.59 4.11; Al 4.29 -0.06 -4.45; Al 1.43 2.69 -5.40; Al -1.43 2.69 -5.40; Al 4.30 3.58 -2.71; Al -4.29 4.50 -0.13; Al 4.30 -2.73 -3.60; Ni 0.00 0.86 -6.25; Al -1.43 3.61 5.00; Al 1.43 3.61 5.00; Ni 2.86 -1.84 -5.40; Ni -2.86 -1.84 -5.40; Ni 0.00 4.52 -4.54; Al -1.43 -2.72 5.88; Al 1.43 -2.72 5.88; Al -4.29 4.52 2.42; Ni -2.87 1.79 5.87; Ni 2.87 1.79 5.87; Al 1.43 -0.04 6.73; Al -1.43 -0.04 6.73; Ni 2.86 0.86 -6.26; Ni -2.87 0.86 -6.26; Ni 2.86 4.52 -4.54; Ni -2.86 4.52 -4.54; Al 1.43 -0.94 -7.20; Al -1.44 -0.94 -7.20; Al 4.29 2.69 -5.41; Al 1.43 -3.63 -6.35; Al -1.43 -3.63 -6.35; Al -4.30 3.61 5.00; Al -4.30 -2.72 5.88; Ni 0.00 -1.83 7.68; Al 4.30 -0.04 6.73; Ni 0.00 3.60 -7.21; Ni 0.00 -4.53 6.83; Al 1.43 2.70 7.68; Al -1.43 2.70 7.68; Ni 2.86 -1.83 7.68; Ni -2.86 -1.83 7.68; Al 1.43 1.79 -8.08; Al -1.43 1.79 -8.08; Al 4.29 -0.95 -7.19; Al 4.29 -3.63 -6.34; Ni 2.86 3.60 -7.21; Ni -2.86 3.60 -7.21; Ni 0.00 0.87 8.53; Ni 0.00 -2.72 -8.19; Ni 2.86 -4.52 6.83; Ni -2.86 -4.52 6.83; Ni 0.00 -0.07 -8.96; Ni 2.86 0.87 8.53; Ni -2.87 0.87 8.53; Ni 2.86 -2.72 -8.20; Ni -2.87 -2.72 -8.20; Al 4.29 2.70 7.68; Al 4.29 1.79 -8.08; Ni 2.86 -0.07 -8.96; Ni -2.87 -0.07 -8.96; Al 1.43 -3.62 8.63; Al -1.43 -3.62 8.63; Al 1.43 -0.94 9.48; Al -1.43 -0.94 9.48; Ni 0.00 3.61 9.49; Al 1.43 4.51 -9.02; Al -1.43 4.51 -9.02; Al 4.29 -3.62 8.63; Ni 0.00 2.74 -9.92; Al 1.43 -1.83 -10.08; Al -1.44 -1.83 -10.08; Al 4.29 -0.94 9.48; Ni 2.86 3.61 9.49; Ni -2.87 3.61 9.49; Al 1.43 1.79 10.36; Al -1.43 1.79 10.36; Ni 2.86 2.74 -9.92; Ni -2.87 2.74 -9.92; Al 1.43 0.88 -10.66; Al -1.44 0.88 -10.66; Ni 0.00 -2.71 10.48; Al 4.29 4.51 -9.02; Al 4.29 -1.83 -10.08; Ni 2.86 -2.71 10.48; Ni -2.87 -2.71 10.48; Ni 0.00 -0.06 11.24; Al 4.29 1.79 10.36; Ni 0.00 -3.69 -10.75; Al 4.29 0.88 -10.66; Ni 2.86 -0.06 11.24; Ni -2.87 -0.06 11.24; Ni 2.86 -3.69 -10.75; Ni -2.87 -3.69 -10.75; Ni 0.00 -0.82 -11.93; Al 1.43 4.51 11.30; Al -1.43 4.51 11.30; Ni 2.86 -0.82 -11.93; Ni -2.87 -0.82 -11.93; Ni 0.00 2.74 12.20; Al 1.43 3.56 -11.93; Al -1.44 3.56 -11.93; Al 1.43 -1.83 12.36; Al -1.44 -1.83 12.36; Ni 2.86 2.74 12.21; Ni -2.87 2.74 12.20; Al 4.29 4.51 11.30; Al 1.43 0.88 12.94; Al -1.44 0.88 12.94; Al 4.29 3.56 -11.93; Al 4.29 -1.83 12.36; Ni 0.00 -3.69 13.03; Al 4.29 0.88 12.94; Ni 2.86 -3.69 13.03; Ni -2.87 -3.69 13.03"}, "run_times": ["relaxations with the learned potential PET-MAD, which propose the guest's sites, 3 runs (128 to 168 atoms): 44 to 214 s each on 16 vCPUs (AMD EPYC).", "r²SCAN relaxation, 8 runs (128 to 168 atoms): 86 to 275 s each on 8 vCPUs (AMD EPYC).", "r²SCAN single point, with a search for lower electronic states, in the DFT code, 9 runs (128 to 168 atoms): 30 to 89 s each on one H200.", "PBEsol stresses of the perfect crystal, for its lattice, in the DFT code (2 atoms): 5 s on 16 vCPUs (AMD EPYC).", "PBEsol single point, with a search for lower electronic states, in the DFT code, 6 runs (128 to 168 atoms): 22 to 36 s each on one H200.", "PBEsol single point, with a search for lower electronic states, in the DFT code (128 atoms): 56 s on 16 vCPUs (AMD EPYC).", "RPBE stresses of the perfect crystal, for its lattice, in the DFT code (2 atoms): 7 s on 16 vCPUs (AMD EPYC).", "RPBE single point, with a search for lower electronic states, in the DFT code, 6 runs (128 to 168 atoms): 21 to 38 s each on one H200.", "RPBE single point, with a search for lower electronic states, in the DFT code (128 atoms): 88 s on 16 vCPUs (AMD EPYC).", "r²SCAN relaxation, 4 runs (168 atoms): 22 to 50 s each on one H200.", "r²SCAN relaxation (168 atoms): 31 s on one H100.", "r²SCAN single point, with a search for lower electronic states, in the DFT code (168 atoms): 107 s on one H100."]}